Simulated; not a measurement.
{"formula": "LaH3", "space_group": "Fm-3m", "property": "quasiparticle band gap", "method": {"name": "G₀W₀ from HSE06, without phonons or spin–orbit coupling, but for the values that name the coupling", "program": "dft"}, "notes": ["For the gap with spin–orbit coupling, each band edge is moved as the coupling moves it in r²SCAN.", "G₀W₀'s conduction bottom may be another state than r²SCAN's. So any part of the coupling's effect that comes from lowering that bottom, and not from raising the valence top, may not apply.", "The DFT code gives the quasiparticle levels, and our own scripts extrapolate them in plane waves and k-points and interpolate them onto a denser mesh of k-points."], "caution": "Some of these results are doubtful; see the notes after them.", "values": {"band_gap_eV": 0.82, "gap_type": "indirect", "valence_top_at": "Γ", "conduction_bottom_at": "L", "least_direct_gap_eV": 1.01, "least_direct_gap_at": "Γ", "numerical_error_eV": 0.06, "quasiparticle_weight_at_valence_top": 0.78, "quasiparticle_weight_at_conduction_bottom": 0.8, "gap_between_the_same_states_in_HSE06_eV": 0.26, "gap_between_the_same_states_with_bare_exchange_eV": 5.6, "band_gap_with_spin_orbit_eV": 0.76, "least_direct_gap_with_spin_orbit_eV": 0.97}, "measured": ["Measured: optical gap 1.87 eV."], "structure": {"cell": {"a": 5.572}, "sites": [["La", "4a", 0, 0, 0], ["H", "4b", 0.5, 0.5, 0.5], ["H", "8c", 0.25, 0.25, 0.25]], "relaxed_in": "r²SCAN", "starting_structure": "a calculated one from the Materials Project"}, "ground_state": {"method": "r²SCAN", "program": "dft", "energy_above_hull_meV_per_atom": 0, "band_gap_eV": 0.15, "magnetic_order": "none"}, "notes_on_the_results": {"notes": ["On 512 k-points, with the screening and the empty bands cut off at 100 eV, G₀W₀'s gap is an unconverged 0.70 eV. Extrapolating the mesh, from 128 and 512 points, changes that by −0.02 eV. Extrapolating the basis, by runs with harder PAW files and cutoffs of up to 600 eV on a coarser mesh, changes it by +0.15 eV. The numerical error is about ±0.06 eV, mostly from the basis.", "A gap as narrow as HSE06's screens too strongly, and one step of GW from it is unreliable.", "With the coupling, r²SCAN's least direct gap is 0.25 eV. Its bands are taken not to be inverted, since the states on the gap's two sides don't exchange their weights on the elements."], "on_the_method": {"known_error": "We have no test from so narrow a gap in HSE06, and in our tests on six crystals whose gaps in r²SCAN are too narrow to start from, G₀W₀ from HSE06 without spin–orbit coupling was 0.1 to 0.5 eV wider than the measured gap."}}, "run_times": {"this_property": ["G₀W₀@HSE06 quasiparticle energies with their ground state, 3 runs (4 atoms, 105 bands, 100 eV screening cutoff): from 6 s (2×2×2 k-mesh) to 42 s (8×8×8 k-mesh) on 4 vCPUs (AMD EPYC), summing to 60 s.", "G₀W₀@HSE06 quasiparticle energies with their ground state, 3 runs (4 atoms, 2×2×2 k-mesh): from 6 s (419 bands, 260 eV screening cutoff) to 24 s (1,451 bands, 600 eV screening cutoff) on 16 vCPUs, summing to 38 s.", "r²SCAN single point with band energies, 2 runs (4 atoms): 4 s (8×8×8 k-mesh, bands at 25 k-points) and 5 s (7×7×7 k-mesh, bands at 8 k-points) on 4 vCPUs (AMD EPYC).", "r²SCAN+SOC single point with band energies, 2 runs (4 atoms, 7×7×7 k-mesh): 6 s (with a search for the band edges over many further k-points) and 6 s (bands at 8 k-points) on 4 vCPUs (AMD EPYC).", "Together these used 16 vCPU-minutes."]}}